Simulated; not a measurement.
{"formula": "YSc5In4", "space_group": "P4/mmm", "property": "a calculation that gave no result", "of": {"calculation": "magnetocrystalline anisotropy", "settings": {"functional": "r2SCAN", "self-consistent": false}}, "method": {"name": "magnetocrystalline anisotropy, for the crystal as relaxed in r²SCAN", "program": "dft"}, "notes": ["The remaining notes are on the crystal's structure and ground state.", "r²SCAN can give a metal moments that are too large, or that the real one lacks, and can choose the wrong order."], "caution": "The crystal's structure or ground state is in some doubt; see the notes after the results.", "structure": {"cell": {"a": 3.314, "c": 21.537}, "sites": [["Y", "1a", 0, 0, 0], ["Sc", "1d", 0.5, 0.5, 0.5], ["Sc", "2h", 0.5, 0.5, 0.1166], ["Sc", "2h", 0.5, 0.5, 0.3076], ["In", "2g", 0, 0, 0.2119], ["In", "2g", 0, 0, 0.4037]], "relaxed_in": "r²SCAN", "starting_structure": "a calculated one from the Alexandria database"}, "ground_state": {"method": "r²SCAN", "program": "dft", "energy_above_hull_meV_per_atom": 107, "magnetic_order": "antiferromagnetic", "kind_of_order_is_decided_in_this_method": false}, "notes_on_the_results": {"notes": ["The anisotropy is not settled, since the spins' response to spin–orbit coupling could not be solved.", "The remaining notes are on the crystal's structure and ground state.", "The magnetic order is undecided, since the lowest states are too close to rank with confidence."]}, "run_times": {"this_calculation": ["r²SCAN single point with force-theorem magnetic anisotropy, stopped by an error (20 atoms, 121 k-points, spin-polarised): 2.9 min on 16 vCPUs (Intel Xeon)."]}}